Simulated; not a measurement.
{"formula": "Sc2ZrPdO", "space_group": "P4/mmm", "property": "Bader charges", "method": {"name": "r²SCAN, with Bader's analysis of the density", "program": "our DFT code", "known_error": "In our tests on over 100 crystals, our DFT code's and VASP's mean charges of an element differed by 0.01 e in the median, and by about 0.3 e at most, in perchlorates, where our DFT code's match a calculation with all the electrons."}, "notes": ["A Bader charge is not an oxidation state: in a salt it's usually smaller, and in an alloy it also counts how the atoms share the space.", "Our own script averages the atoms' charges, and gives any maximum of the density on a bond between two like atoms of a non-metal or metalloid to those atoms.", "Electrons between the atoms, as in an electride, count as an atom's unless the density has a maximum there."], "values": {"mean_charges_e": {"Sc": 1.44, "Zr": 1.29, "Pd": -2.59, "O": -1.59}, "mean_basin_volumes_Å3": {"Sc": 11.5, "Zr": 16.3, "Pd": 32.5, "O": 10.8}}, "structure": {"cell": {"a": 4.311, "c": 4.446}, "sites": [["Sc", "2e", 0, 0.5, 0.5], ["Zr", "1a", 0, 0, 0], ["Pd", "1c", 0.5, 0.5, 0], ["O", "1b", 0, 0, 0.5]], "relaxed_in": "r²SCAN", "starting_structure": "a calculated one from the Alexandria database"}, "ground_state": {"method": "r²SCAN", "program": "our DFT code", "energy_above_hull_meV_per_atom": 126, "magnetic_order": "none"}, "run_times": {"this_property": ["Our DFT code, r²SCAN single point with Bader charges (5 atoms, 1,008 k-points): 12 s on 4 vCPUs (AMD EPYC)."]}}